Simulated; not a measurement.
{"formula": "ZnPt2RhO6", "space_group": "Cmmm", "property": "relaxed structure and formation energy", "method": {"name": "r²SCAN", "program": "our DFT code", "known_error": "On oxides and halides in our tests, it missed measured formation enthalpies by 0.07 eV per atom and volumes by 1% on average. Its competing phases and elements may have used any of our builds. Put on one zero, their energies agreed within 0.13 meV per atom in nine of ten, but about one magnetic run in fifty ended in another state."}, "notes": ["A learned potential took the relaxation's first steps, and DFT finished it. No distortion of lower symmetry was looked for, except any that an order of spins or orbitals brings, so the crystal may be unstable against one.", "The values with spin–orbit coupling rest on a further run, with no atom moved and the spins started along c. All the others leave it out. In our tests on six compounds, our DFT code and VASP differed by 0.01 eV per atom on average in the coupling's effect on the formation energy.", "The hull is built from a list of measured and predicted phases of these elements, in the same method. Most of those were relaxed by a learned potential and then loosely by DFT, which in a few left the potential's cell as it was.", "In our tests the cohesive energies of 22 transition metals missed by 0.4 eV per atom on average, and a compound carries its elements' errors in proportion.", "The states at the Fermi level are averaged over about 0.1 eV.", "A label such as O1 counts that element's sites, in the structure's order.", "The formation energy is relative to hcp Zn, fcc Pt, fcc Rh and O₂ molecules.", "Our list of phases has no other structure of this formula, so none was compared.", "Without a U, r²SCAN can turn an insulating oxide or halide with moments into a metal.", "r²SCAN can give a metal moments that are too large, or that the real one lacks, and can choose the wrong order."], "caution": "Some of these results are doubtful; see the notes after them.", "values": {"formation_energy_eV_per_atom": -0.862, "energy_above_hull_meV_per_atom": 69, "cohesive_energy_eV_per_atom": 4.39, "band_gap_eV": 0.0, "states_at_fermi_level_per_eV_per_atom": 0.34, "unenhanced_sommerfeld_coefficient_mJ_per_K2_per_mol_of_atoms": 0.8, "density_g_per_cm3": 9.79, "volume_Å3_per_atom": 11.1, "magnetic_order": "ferromagnetic", "kind_of_order_is_decided_in_this_method": false, "net_moment_μB_per_formula_unit": 0.38, "formation_energy_with_spin_orbit_eV_per_atom": -0.876, "band_gap_with_spin_orbit_eV": 0.0, "states_at_fermi_level_with_spin_orbit_per_eV_per_atom": 0.34, "dimensions_of_bonding": 3, "is_polar": false, "nearest_neighbours_Å": {"Rh–O": 1.95, "Pt–O": 2.01, "Zn–O": 2.16}, "neighbours": {"Zn": "8 O (4 at 2.16 and 4 at 2.45 Å) [distorted ZnO₈ cube]", "Pt": "6 O (4 at 2.01 and 2 at 2.04 Å) [PtO₆ octahedron, angles 78 to 102°]", "Rh": "4 O at 1.95 Å and 2 Rh at 3.12 Å [RhO₄ square, angles 82 to 98°]", "O1": "2 Pt at 2.04 Å and 2 Zn at 2.16 Å", "O2": "1 Rh at 1.95 Å, 2 Pt at 2.01 Å and 1 Zn at 2.45 Å"}, "shortest_distances_of_other_pairs_Å": {"Zn–Zn": 3.12, "Pt–Pt": 3.12, "Zn–Pt": 3.44, "Pt–Rh": 3.44, "Zn–Rh": 3.55}, "lowest_mixture_of_other_formulas": [{"formula": "ZnPt3O6", "space_group": "Cmmm", "share_of_atoms": 0.667, "formation_energy_eV_per_atom": -0.853, "structure_is_from": "the Materials Project"}, {"formula": "ZnRh2O4", "space_group": "Fd-3m", "share_of_atoms": 0.233, "formation_energy_eV_per_atom": -1.145, "structure_is_from": "the Materials Project"}, {"formula": "RhO2", "space_group": "P4_2/mnm", "share_of_atoms": 0.1, "formation_energy_eV_per_atom": -0.956, "structure_is_from": "the Materials Project"}], "energy_above_that_mixture_meV_per_atom": 69}, "structure": {"cell": {"a": 7.1, "b": 10.022, "c": 3.121}, "sites": [["Zn", "2a", 0, 0, 0], ["Pt", "4f", 0.25, 0.25, 0.5], ["Rh", "2b", 0.5, 0, 0], ["O", "4j", 0, 0.1487, 0.5], ["O", "8p", 0.2067, 0.3719, 0]], "relaxed_in": "r²SCAN", "before_relaxation": {"source": "a calculated one from the Open Quantum Materials Database", "space_group": "Cmmm", "cell": {"a": 7.119, "b": 10.055, "c": 3.153}, "sites": [["Zn", "2a", 0, 0, 0], ["Pt", "4f", 0.25, 0.25, 0.5], ["Rh", "2b", 0.5, 0, 0], ["O", "4j", 0, 0.148, 0.5], ["O", "8p", 0.2079, 0.3726, 0]]}}, "notes_on_the_results": {"notes": ["Through its 8 O, Zn shares edges with 2 Zn, 8 Pt and 2 Rh. Through its 6 O, Pt shares edges with 4 Zn and 2 Pt, and corners with 2 Pt (Pt–O–Pt 120°) and 4 Rh. Through its 4 O, Rh shares edges with 2 Zn, and corners with 8 Pt.", "The magnetic order is undecided, since the lowest states are too close to rank with confidence."]}, "run_times": {"relaxation_and_ground_state": ["The learned potential PET-MAD, first guess at the structure, which DFT may not use (10 atoms): 16 s on 4 vCPUs (AMD EPYC).", "Our DFT code, r²SCAN single point, 10 runs: from 7 s (10 atoms, 150 k-points, light settings) to 31 s (20 atoms, 84 k-points, spin-polarised, light settings) on 4 vCPUs (AMD EPYC), summing to 2.6 min.", "Our DFT code, r²SCAN single point, 6 runs (spin-polarised): from 7 s (20 atoms, 75 k-points, light settings) to 29 s (20 atoms, 384 k-points) on 16 vCPUs (AMD EPYC), summing to 80 s.", "Our DFT code, r²SCAN relaxation, 4 runs (spin-polarised): from 13 s (10 atoms, 360 k-points, 5 steps) to 34 s (20 atoms, 384 k-points, 4 steps) on 16 vCPUs (AMD EPYC), summing to 98 s.", "Our DFT code, r²SCAN single point with band energies (10 atoms, 768 k-points, bands at 335 k-points, spin-polarised): 22 s on 16 vCPUs (AMD EPYC).", "Our DFT code, r²SCAN single point with density of states (10 atoms, 150 k-points, 1,200-point k-mesh for the density of states, spin-polarised): 15 s on 16 vCPUs (AMD EPYC).", "Our DFT code, r²SCAN+SOC single point with density of states (10 atoms, 150 k-points, 1,200-point k-mesh for the density of states): 27 s on 16 vCPUs (AMD EPYC).", "Together these used 76 vCPU-minutes."]}}